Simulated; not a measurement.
{"formula": "C11H14N2O4S", "space_group": "P2_1", "property": "orbital make-up of the electronic states", "method": {"name": "r²SCAN+rVV10, with Löwdin's projections of the states", "program": "our DFT code", "known_error": "In our tests on 61 crystals, our DFT code and VASP agreed within 0.05 eV on a centre and 1 point on a share nine times in ten, but another choice of orbitals often changes a share by 10 to 60% of itself, and typically moves a centre by 0.1 eV, or by 0.3 for an early metal's d and 0.7 for a metal's p."}, "notes": ["Our DFT code projects the states on free atoms' orbitals, made orthogonal by Löwdin's method, and our own script averages over energy, so counts and shares are approximate.", "A shell's centre is the mean energy of the middle 80% of its filled states, over all its element's atoms, and its marks are the means around their 10% and 90% points. Its count includes its share of the bonds, so a formally empty shell has one too.", "Energies are from the valence-band top, and states are counted down to −12 eV. A shell may have gaps between its marks, so its centre is a mean and needn't be a level. Weight in a distant band can pull a mark far out, and the centre too.", "The shares of the highest filled and the lowest empty state are means over any states that are degenerate with them. Those within 0.3 eV can differ, since a flatter band nearby can outweigh that state.", "The rest of the states lies in shells that aren't named, such as most elements' outer s, or in no orbital, as between the atoms.", "The remaining notes are on the crystal's structure and ground state.", "In a crystal of molecules, the gap in r²SCAN+rVV10 was typically 35 to 45% narrower than by G₀W₀ in our tests."], "caution": "Some of these results are doubtful; see the notes after them.", "structure": {"cell": {"a": 4.999, "b": 9.216, "c": 13.125, "beta": 99.25}, "sites": [["C", "2a", 0.05, 0, 0.2534], ["C", "2a", 0.0939, 0.9158, 0.083], ["C", "2a", 0.1313, 0.4981, 0.9583], ["C", "2a", 0.1841, 0.9173, 0.1889], ["C", "2a", 0.1745, 0.5843, 0.7873], ["C", "2a", 0.2314, 0.6223, 0.3733], ["C", "2a", 0.2624, 0.5829, 0.8941], ["C", "2a", 0.2782, 0.9112, 0.7918], ["C", "2a", 0.2918, 0.1502, 0.8565], ["C", "2a", 0.3174, 0.6721, 0.7201], ["C", "2a", 0.3575, 0.6266, 0.6265], ["H", "2a", 0.1235, 0.0032, 0.3358], ["H", "2a", 0.1175, 0.7235, 0.3668], ["H", "2a", 0.1226, 0.5395, 0.4095], ["H", "2a", 0.1521, 0.1163, 0.9074], ["H", "2a", 0.1972, 0.8519, 0.0317], ["H", "2a", 0.1829, 0.2072, 0.7898], ["H", "2a", 0.2039, 0.4954, 0.0406], ["H", "2a", 0.2701, 0.5852, 0.2982], ["H", "2a", 0.3053, 0.5171, 0.6006], ["H", "2a", 0.3627, 0.8564, 0.2221], ["H", "2a", 0.3672, 0.3252, 0.2402], ["H", "2a", 0.4475, 0.2206, 0.8973], ["H", "2a", 0.4385, 0.6467, 0.9259], ["H", "2a", 0.4535, 0.823, 0.5626], ["O", "2a", 0.0354, 0.9039, 0.7936], ["O", "2a", 0.3191, 0.0147, 0.5312], ["O", "2a", 0.3184, 0.2703, 0.5933], ["O", "2a", 0.4333, 0.0276, 0.8234], ["N", "2a", 0.4316, 0.8056, 0.7581], ["N", "2a", 0.4863, 0.7134, 0.5617], ["S", "2a", 0.4541, 0.1535, 0.5496]], "relaxed_in": "r²SCAN+rVV10", "starting_structure": "a measured one from the Crystallography Open Database"}, "values": {"filled_shells": {"C 2p": {"electrons_per_atom": 2.8, "centre_eV": -5.41, "lower_mark_eV": -9.6, "upper_mark_eV": -1.5}, "H 1s": {"electrons_per_atom": 0.6, "centre_eV": -6.47, "lower_mark_eV": -10.4, "upper_mark_eV": -3.4}, "O 2p": {"electrons_per_atom": 4.6, "centre_eV": -4.52, "lower_mark_eV": -8.2, "upper_mark_eV": -2.3}, "N 2p": {"electrons_per_atom": 3.9, "centre_eV": -6.35, "lower_mark_eV": -11.0, "upper_mark_eV": -1.6}, "S 3p": {"electrons_per_atom": 1.4, "centre_eV": -8.01, "lower_mark_eV": -10.0, "upper_mark_eV": -5.5}}, "shares_within_0.3_eV_of_the_valence_band_top_percent": {"C 2p": 70, "N 2p": 22, "O 2p": 4, "H 1s": 1, "the rest": 3}, "shares_within_0.3_eV_of_the_conduction_band_bottom_percent": {"C 2p": 87, "N 2p": 3, "H 1s": 1, "O 2p": 1, "S 3p": 1, "the rest": 7}, "shares_of_the_highest_filled_state_percent": {"C 2p": 71, "N 2p": 21, "O 2p": 4, "H 1s": 1, "the rest": 3}, "shares_of_the_lowest_empty_state_percent": {"C 2p": 87, "N 2p": 3, "O 2p": 1, "S 3p": 1, "H 1s": 1, "the rest": 7}}, "ground_state": {"method": "r²SCAN+rVV10", "program": "our DFT code", "energy_above_hull_meV_per_atom": 217, "magnetic_order": "none"}, "notes_on_the_results": {"notes": ["What a shell has below the lowest energy that is counted, as in the 2s bands of N, O and F, is left out, so its count can be short. That limit may run through a band here, so the marks and centres of H 1s, N 2p and S 3p may depend on it."]}, "run_times": {"this_property": ["Our DFT code, r²SCAN+rVV10 single point with density of states (64 atoms, 45 k-points, 330-point k-mesh for the density of states): 8.1 min on 16 vCPUs (Intel Xeon)."]}}